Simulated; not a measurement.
{"formula": "Sc8Ge3BiTe4", "space_group": "R-3m", "property": "orbital make-up of the electronic states", "method": {"name": "r²SCAN, with Löwdin's projections of the states", "program": "our DFT code", "known_error": "In our tests on 61 crystals, our DFT code and VASP agreed within 0.05 eV on a centre and 1 point on a share nine times in ten, but another choice of orbitals often changes a share by 10 to 60% of itself, and typically moves a centre by 0.1 eV, or by 0.3 for an early metal's d and 0.7 for a metal's p."}, "notes": ["Our DFT code projects the states on free atoms' orbitals, made orthogonal by Löwdin's method, and our own script averages over energy, so counts and shares are approximate.", "A shell's centre is the mean energy of the middle 80% of its filled states, over all its element's atoms, and its marks are the means around their 10% and 90% points. Its count includes its share of the bonds, so a formally empty shell has one too.", "Energies are from the Fermi level, and states are counted down to −17 eV. A shell may have gaps between its marks, so its centre is a mean and needn't be a level. Weight in a distant band can pull a mark far out, and the centre too.", "Densities of states are of both spins, and are converged to about 5%, except beside narrow peaks and in dips. Those at the Fermi level are averaged over about 0.1 eV, so beside a steep edge they take in its tail.", "The rest of the states lies in shells that aren't named, such as most elements' outer s, or in no orbital, as between the atoms. Most metals' empty p shells aren't projected on, so their neighbours' counts and shares take in part of that weight.", "The d shell of Sc is wide enough to take in part of the neighbours' states, so its weight in the filled states and at the Fermi level can be too high.", "These states are calculated without spin–orbit coupling, which would split Bi 6p and Te 5p."], "values": {"filled_shells": {"Sc 3d": {"electrons_per_atom": 1.8, "centre_eV": -2.42, "lower_mark_eV": -6.7, "upper_mark_eV": -0.8}, "Ge 4s": {"electrons_per_atom": 1.5, "centre_eV": -8.45, "lower_mark_eV": -8.9, "upper_mark_eV": -7.1}, "Ge 4p": {"electrons_per_atom": 3.5, "centre_eV": -1.99, "lower_mark_eV": -4.0, "upper_mark_eV": -1.1}, "Bi 6s": {"electrons_per_atom": 1.6, "centre_eV": -11.41, "lower_mark_eV": -11.7, "upper_mark_eV": -10.4}, "Bi 6p": {"electrons_per_atom": 3.9, "centre_eV": -2.77, "lower_mark_eV": -4.6, "upper_mark_eV": -1.4}, "Te 5s": {"electrons_per_atom": 1.7, "centre_eV": -12.19, "lower_mark_eV": -12.8, "upper_mark_eV": -11.1}, "Te 5p": {"electrons_per_atom": 4.7, "centre_eV": -3.82, "lower_mark_eV": -5.2, "upper_mark_eV": -2.2}}, "states_at_the_fermi_level_per_eV_per_atom": 0.21, "mean_states_per_eV_per_atom_in_ranges_from_the_fermi_level": {"−1.5 to 0 eV": 0.37, "−0.3 to 0 eV": 0.17, "0 to 0.3 eV": 0.29, "0 to 1.5 eV": 0.73}, "shares_at_the_fermi_level_percent": {"Sc 3d": 82, "Ge 4p": 5, "Te 5p": 5, "Bi 6p": 2, "the rest": 5}, "states_at_the_fermi_level_per_eV_per_atom_of_its_element": {"Sc 3d": 0.34, "Ge 4s": 0.001, "Ge 4p": 0.058, "Bi 6s": 0.001, "Bi 6p": 0.054, "Te 5s": 0.001, "Te 5p": 0.043}}, "structure": {"cell": {"a": 8.142, "c": 20.195}, "sites": [["Sc", "6c", 0, 0, 0.2391], ["Sc", "18h", 0.1584, 0.8416, 0.0924], ["Ge", "9d", 0.5, 0, 0.5], ["Bi", "3b", 0, 0, 0.5], ["Te", "3a", 0, 0, 0], ["Te", "9e", 0.5, 0, 0]], "relaxed_in": "r²SCAN", "starting_structure": "a calculated one from the Alexandria database"}, "ground_state": {"method": "r²SCAN", "program": "our DFT code", "energy_above_hull_meV_per_atom": 19, "magnetic_order": "none"}, "notes_on_the_results": {"notes": ["Within 1.5 eV of the Fermi level the density of states, per eV and atom and averaged over about 0.1 eV, is highest (1.66) at the upper end of that range. Within 1.5 eV of the Fermi level it is lowest (0.11) at −0.40 eV."]}, "run_times": {"this_property": ["Our DFT code, r²SCAN single point with density of states (16 atoms, 6×6×6 k-mesh, 10×10×10 k-mesh for the density of states): 44 s on 16 vCPUs (AMD EPYC)."]}}